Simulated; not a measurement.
{"formula": "AgMg2InS4", "space_group": "I-42m", "property": "phonon spectrum", "method": {"name": "harmonic phonons by finite displacements in r²SCAN", "program": "The DFT code for the forces and phonopy 4.13 for the interpolation, with our own scripts for the force constants and sums", "known_error": "In our tests of r²SCAN on insulators without moments, the highest optical frequency at Γ, without any longitudinal shift, was typically 1.3% from the measured one (91 crystals) and the entropy at 298 K 1.2% (62), with nine in ten within about 6 and 4%, but one soft polar mode was 30% too low."}, "notes": ["The force constants are from frozen waves at 4 distinct wavevectors, on a superlattice that is at least 11 Å across.", "The LO–TO splitting is from Born charges and ε∞ found by perturbation theory with r²SCAN.", "The optical frequencies at Γ are without the shift of the longitudinal modes.", "The sums over the modes are given whether or not the crystal survives to each temperature, and leave out anharmonicity and thermal expansion.", "An instability between the calculated wavevectors could be missed, as could a weak one to a uniform strain.", "The Debye temperature is that of a Debye spectrum with the same mean frequency, and can lie far from the usual one, which rests on the sound waves.", "The dispersion's lines are in the reciprocal axes of the conventional cell, and run from Γ up to the wave that doubles the primitive cell. A point with * is interpolated, which is least sure for the lowest branches, and can make a real mode imaginary. At ζ = 0 the longitudinal modes have their shift for that direction.", "Wavevectors q are in the reciprocal axes of the conventional cell.", "The remaining notes are on the crystal's structure and ground state.", "r²SCAN puts Cu's and Ag's filled d levels too high, so such a compound's gap is typically 0.6 to 1.1 eV too narrow, and can close."], "values": {"has_imaginary_modes": false, "highest_frequency_cm-1": 391, "optical_frequencies_at_gamma_cm-1": [58, 61, 61, 110, 110, 143, 182, 194, 194, 248, 271, 288, 288, 301, 316, 329, 329, 331, 334, 344, 344], "highest_longitudinal_frequency_at_gamma_cm-1": 391, "frequencies_at_zone_boundary_cm-1": {"q = (1/2, 1/2, 0)": [40, 45, 45, 56, 78, 78, 91, 94, 166, 169, 191, 207, 230, 255, 287, 309, 314, 320, 324, 327, 339, 344, 344, 356], "q = (1/2, 0, 1/2)": [43, 48, 54, 62, 77, 82, 131, 134, 158, 162, 183, 190, 230, 245, 281, 299, 317, 320, 322, 329, 338, 339, 362, 371], "q = (0, 0, 1)": [44, 44, 49, 73, 73, 93, 93, 101, 121, 174, 192, 192, 231, 288, 293, 296, 296, 324, 329, 329, 334, 347, 347, 388]}, "dispersion_cm-1": {"(ζ, 0, 0)": {"ζ = 0": [0, 0, 0, 58, 61, 61, 110, 110, 143, 182, 194, 198, 248, 271, 288, 300, 301, 316, 329, 331, 332, 334, 344, 391], "ζ = 1/4*": [31, 35, 51, 57, 70, 70, 111, 117, 144, 173, 194, 196, 244, 254, 292, 297, 305, 320, 326, 330, 330, 342, 346, 386], "ζ = 1/2*": [41, 52, 52, 65, 76, 78, 125, 138, 156, 164, 185, 187, 236, 238, 286, 294, 316, 322, 326, 330, 337, 343, 356, 373], "ζ = 3/4*": [45, 47, 51, 74, 74, 78, 113, 120, 138, 176, 188, 190, 231, 255, 289, 295, 313, 322, 326, 332, 339, 351, 352, 373], "ζ = 1": [44, 44, 49, 73, 73, 93, 93, 101, 121, 174, 192, 192, 231, 288, 293, 296, 296, 324, 329, 329, 334, 347, 347, 388]}, "(ζ, ζ, 0)": {"ζ = 0": [0, 0, 0, 58, 61, 61, 110, 110, 143, 182, 194, 198, 248, 271, 288, 300, 301, 316, 329, 331, 332, 334, 344, 391], "ζ = 1/8*": [20, 29, 41, 58, 61, 70, 106, 116, 143, 178, 188, 202, 246, 260, 296, 297, 301, 319, 323, 330, 334, 341, 344, 387], "ζ = 1/4*": [34, 45, 53, 60, 67, 83, 98, 135, 140, 173, 176, 205, 241, 252, 291, 301, 307, 320, 323, 327, 337, 342, 346, 378], "ζ = 3/8*": [42, 45, 48, 58, 76, 90, 91, 103, 163, 167, 185, 206, 234, 254, 288, 305, 312, 322, 322, 326, 340, 341, 345, 364], "ζ = 1/2": [40, 45, 45, 56, 78, 78, 91, 94, 166, 169, 191, 207, 230, 255, 287, 309, 314, 320, 324, 327, 339, 344, 344, 356]}, "(0, 0, ζ)": {"ζ = 0": [0, 0, 0, 58, 61, 61, 110, 110, 143, 192, 194, 194, 248, 271, 288, 288, 305, 316, 329, 329, 334, 344, 344, 391], "ζ = 1/4*": [17, 17, 33, 58, 62, 62, 107, 107, 140, 190, 194, 194, 246, 273, 289, 289, 300, 321, 329, 329, 333, 344, 344, 391], "ζ = 1/2*": [32, 32, 50, 66, 66, 70, 101, 101, 132, 185, 194, 194, 240, 279, 292, 292, 296, 328, 329, 329, 330, 345, 345, 390], "ζ = 3/4*": [41, 41, 50, 71, 71, 92, 95, 95, 124, 178, 193, 193, 233, 285, 294, 295, 295, 326, 329, 329, 332, 346, 346, 388], "ζ = 1": [44, 44, 49, 73, 73, 93, 93, 101, 121, 174, 192, 192, 231, 288, 293, 296, 296, 324, 329, 329, 334, 347, 347, 388]}}, "density_of_states": {"bin_width_cm-1": 20, "percent_of_modes": [0, 2, 11, 9, 5, 3, 4, 2, 5, 7, 2, 4, 4, 1, 6, 7, 16, 9, 3, 1]}, "mean_frequency_cm-1": 210, "mean_frequency_by_element_cm-1": {"Ag": 68, "Mg": 255, "In": 126, "S": 245}, "debye_temperature_of_the_mean_frequency_K": 403, "widest_gap_cm-1": 19, "branch_groups": [{"branches": 12, "range_cm-1": [0, 211], "kinetic_energy_percent": {"S": 36, "Ag": 25, "In": 20, "Mg": 19}}, {"branches": 12, "range_cm-1": [230, 391], "kinetic_energy_percent": {"S": 64, "Mg": 31}}], "zero_point_energy_meV_per_atom": 39.1, "vibrational_free_energy_meV_per_atom": {"50 K": 38, "100 K": 34, "200 K": 16, "298 K": -11, "600 K": -138, "1000 K": -364}, "vibrational_entropy_J_per_K_mol_atoms": {"50 K": 4.6, "100 K": 11.2, "200 K": 22.8, "298 K": 31.3, "600 K": 47.8, "1000 K": 60.3}, "isochoric_heat_capacity_J_per_K_mol_atoms": {"50 K": 6.7, "100 K": 13.0, "200 K": 20.0, "298 K": 22.5, "600 K": 24.3, "1000 K": 24.7}, "isochoric_specific_heat_at_298_K_J_per_g_K": 0.45, "mean_on_site_force_constant_N_per_m": {"Ag": 44, "Mg": 108, "In": 168, "S": 130}, "rms_displacement_along_one_axis_at_298_K_Å": {"Ag": 0.165, "Mg": 0.119, "In": 0.112, "S": 0.114}, "rms_displacement_along_one_axis_at_0_K_Å": {"Ag": 0.054, "Mg": 0.061, "In": 0.042, "S": 0.054}, "rms_displacement_by_axis_at_298_K_Å": {"Ag": {"c": 0.173, "perpendicular to c": 0.16}, "Mg": {"c": 0.122, "perpendicular to c": 0.118}, "In": {"c": 0.108, "perpendicular to c": 0.114}, "S": {"c": 0.115, "perpendicular to c": 0.113}}}, "structure": {"cell": {"a": 5.797, "c": 11.238}, "sites": [["Ag", "2a", 0, 0, 0], ["Mg", "4d", 0, 0.5, 0.25], ["In", "2b", 0, 0, 0.5], ["S", "8i", 0.2429, 0.2429, 0.3698]], "relaxed_in": "r²SCAN", "starting_structure": "a calculated one from the Alexandria database"}, "ground_state": {"method": "r²SCAN", "program": "dft", "energy_above_hull_meV_per_atom": 15, "magnetic_order": "none"}, "notes_on_the_results": {"notes": ["The zone's boundary is listed only where a wave doubles the cell. The softest mode there has 68% of its kinetic energy on Ag, 18% on In and 14% on S, and moves the atoms mostly perpendicular to c. Ag moves furthest."]}, "run_times": {"this_property": ["r²SCAN single point, 11 runs (8 atoms, 128 k-points): 13 to 22 s each on 4 vCPUs (AMD EPYC), summing to 3.3 min.", "r²SCAN single point, 24 runs (16 atoms, 64 k-points): 9 to 19 s each on 16 vCPUs, summing to 4.7 min.", "r²SCAN DFPT permittivity and Born charges with their ground state (8 atoms, 75 k-points, further k-points of its own for the field's response): 34 s on 4 vCPUs (AMD EPYC).", "phonopy, phonon spectrum and thermal properties from given force constants (8 atoms): 2 s on 4 vCPUs (AMD EPYC).", "phonopy, phonon density of states from given force constants (8 atoms): 2 s on 4 vCPUs (AMD EPYC).", "phonopy, phonon dispersion from given force constants (8 atoms): 2 s on 4 vCPUs (AMD EPYC).", "Together these used 91 vCPU-minutes."]}}